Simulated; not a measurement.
{"step": "SiH3CH3* → CH3* + SiH3*", "covered_by": "PF3*, 3 in the cell, or 2.9 a nm²", "face": "δ-Ni₂Si(100)", "about": "Part of a network of reactions for the thermal atomic layer deposition of Ni2Si on itself. The slab was cut from the crystal at rev-vdW-DF2's lattice (a = 5.016, b = 3.715, c = 7.040 Å), and is 6.9 Å thick, with its lowest 44% of atoms held and Ni outermost. In rev-vdW-DF2 it had the lowest surface energy, by only 1 to 3%, of 57 endings of 9 low-index faces that aren't polar, each in its smallest cell, at chemical potentials midway between those of the film's equilibria with its two neighbouring solids. In rev-vdW-DF2's tests of this slab with Cl, CO and an adatom, a finer k-mesh than the energies' moved an energy of adsorption by up to 0.007 eV (0.5%), a wider cell (where the site was the same) by 0.009 eV (0.7%), and more held layers by 0.07 eV (5.0%), where the percentages are of those energies' mean size. The film is taken to be this form of the crystal, though it may grow in another, or be amorphous.", "method": "Plane-wave PAW DFT in our DFT code. rev-vdW-DF2 made the structures and vibrations, from starts that learned potentials proposed, and r²SCAN+rVV10, optB88-vdW and RPBE are single points on those structures. optB88-vdW is close kin to rev-vdW-DF2, so their agreement shows little. RPBE has no dispersion, so it binds large fragments too weakly, to the slab and to each other. A star marks what is adsorbed. Energies are electronic, with no zero-point energy unless they say so. PET-MAD ran with D3 dispersion. The slab is Ni48Si24, with its lowest 32 atoms held, in a cell of 1.05 nm² by 22.5 Å, with a dipole correction. Its k-mesh is 2×2 shifted for structures and 3×3 for energies, which are extrapolated from a Gaussian smearing of 0.2 eV. Each energy had a search for lower electronic states. rev-vdW-DF2's also tested for a magnet, and the other methods have spin only where it found one. In a bond or a structure the slab's atoms are marked (s) and the layer's (l), and z is from the slab's highest atom under the layer alone. Atoms count as bonded within 1.22 times the sum of their covalent radii plus 0.1 Å, and hollows of different stacking aren't told apart. Wavenumbers are with the slab held still, so by the reduced mass the stretch of a bond to one of its atoms is too low, by up to about half where that atom is much the lighter. The layer is held still too, so the stretch of a heavy atom's bond to one of its light atoms can be several times too low. The layer's copies are spectators, and whatever the equation names is added to them. Every structure has that same count, which stay whole on the slab but are arranged anew, and its energy is taken against the layer alone, as its own search arranged it, which needn't be the lowest way. What is added can squeeze the spectators into the rest of a small cell, which can cost more than on a wide face at this coverage. Only a metal atom that is added, bare or in a complex, may bond to spectators, and not if one of its ligands is their like. Any other bond to one counts as another species, and so as another step. Whether such a layer would form, or last at a process's temperature, isn't tested here. Each reactant and product is at its lowest found, in a cell of its own with the whole layer. But SiH3CH3* was sought by landing the free molecule, so a lower form may lie behind a barrier. A path may pass through such a form, and the values still count from the given one.", "the_layer_alone_in_rev-vdW-DF2": {"copies_by_their_bonds": {"P to 1 Ni": 3}}, "search": "The learned potential PET-MAD began 18 scans and 40 guesses with the bonds half made, tried tops in 112 further arrangements of the spectators, and refined the lowest. DFT tried 1 of its lowest paths, and a lower one may exist. Moves between sites, of the spectators too, are taken to be faster than the step.", "known_errors": ["Against 15 barriers of small molecules on Ru, Rh, Ir and NiAl, derived from measurements (three are those of functionals that match molecular beams, one of them RPBE), the mean absolute error was 0.41 eV (46% of the mean size) in rev-vdW-DF2, 0.50 (55%) in r²SCAN+rVV10, 0.35 (39%) in optB88-vdW and 0.16 (18%) in RPBE. On average rev-vdW-DF2 put the 7 from the gas 0.56 eV (77%) too low, the 5 splittings on the surface 0.29 eV (31%) too low and the 3 recombinations 0.28 eV (22%) too high. In rev-vdW-DF2, 29 differences between them of over 0.2 eV (0.87 on average) were 58% off, and 86% had the right sign. So rev-vdW-DF2 missed our pass mark (0.2 eV and 25%, with differences under 50% off and 85% right in sign). RPBE met it. Trends between faces are barely tested. No measured case had a halogen, a precursor or a large ligand, or was on Mo or a silicide.", "That check is of clean faces. Among spectators only two values were checked, water's binding among O on Ru and CO's barrier to burning among O on Rh (with 0.44 of a layer, against the measured 0.5), and the mean absolute error was 0.18 eV (20% of the mean size) in rev-vdW-DF2, 0.33 (37%) in r²SCAN+rVV10, 0.18 (21%) in optB88-vdW and 0.27 (30%) in RPBE. These are too few for a pass.", "A lower arrangement may exist. A fragment that is no step's reactant has seldom had such a start.", "Of 161 random states and tops on covered faces, a search twice as long from another seed found one lower by over 0.1 eV for 29 (18%), by 1.12 eV at most, and only a higher one for 25. It found one for 1 of the 2 that had none.", "In 14 random cases with no spin in the narrower cells, VASP's r²SCAN+rVV10 gave the saddles' heights over their two ends within 0.008 eV of this program's on average (1.0% of their mean size), and 0.04 eV at worst."], "outcome": "The top is a saddle that was converged on DFT's forces, with a negative curvature along its mode. DFT relaxations from its two sides gave the structures before and after it. Those could stop at 0.05 eV/Å, so either may be a shelf and no true minimum.", "top_above_the_reactants_eV": {"covered": {"rev-vdW-DF2": 1.26, "r²SCAN+rVV10": 1.3, "optB88-vdW": 1.28, "RPBE": 1.63, "range": "0.37 eV, 27% of their mean size (0.04 eV without RPBE)"}, "clean": {"rev-vdW-DF2": 0.93, "r²SCAN+rVV10": 0.93, "optB88-vdW": 0.99, "RPBE": 1.12}}, "top_above_the_free_molecule_eV": {"covered": {"rev-vdW-DF2": -0.37, "r²SCAN+rVV10": -0.52, "optB88-vdW": -0.33, "RPBE": 0.77, "range": "1.29 eV, 259% of their mean size (0.19 eV without RPBE)", "signs": "differ, but only by RPBE's"}, "clean": {"rev-vdW-DF2": -0.87, "r²SCAN+rVV10": -1.17, "optB88-vdW": -0.67, "RPBE": 0.07}}, "top_above_the_products_eV": {"covered": {"rev-vdW-DF2": 1.3, "r²SCAN+rVV10": 1.52, "optB88-vdW": 1.17, "RPBE": 1.24, "range": "0.35 eV, 27% of their mean size (0.35 eV without RPBE)"}, "clean": {"rev-vdW-DF2": 0.97, "r²SCAN+rVV10": 1.09, "optB88-vdW": 0.9, "RPBE": 0.96}}, "reaction_energy_eV": {"covered": {"rev-vdW-DF2": -0.04, "r²SCAN+rVV10": -0.21, "optB88-vdW": 0.11, "RPBE": 0.39, "range": "0.60 eV, 320% of their mean size (0.32 eV without RPBE)", "signs": "differ"}, "clean": {"rev-vdW-DF2": -0.04, "r²SCAN+rVV10": -0.16, "optB88-vdW": 0.1, "RPBE": 0.16}}, "rise_of_the_top_from_the_clean_face_eV": {"rev-vdW-DF2": 0.49, "r²SCAN+rVV10": 0.65, "optB88-vdW": 0.35, "RPBE": 0.7, "range": "0.35 eV, 64% of their mean size (0.30 eV without RPBE)", "signs": "agree"}, "entrance": "PET-MAD pressed the molecule through the layer onto the slab and lifted it off in several ways, and DFT relaxed only the highest point of the lowest one or two, with the height of its centre held and springs that keep its bonds from stretching far, which can raise it. A point whose layer then moved by over 0.8 Å is passed over, so the easiest way in may be lower. It lay 5.1 Å from the slab, and at -0.14 eV against the free molecule in rev-vdW-DF2. So no clear barrier over the gas was seen, but the potential may hide one further in. The layer moved by up to 0.5 Å in that relaxation, so a point further in may lie higher.", "rates": {"about": "By transition-state theory, at kT/h over the highest in free energy of the top and the two sides, with no tunnelling, diffusion or count of equivalent paths. Where two fragments meet, a constant is per site, and is to be multiplied by both coverages. The adsorbate's atoms vibrate harmonically on a rigid slab, with imaginary modes and those under 50 cm⁻¹ raised to that, which understates the entropy of what is loosely bound. They leave out the layer's own vibrations and the entropy of its arrangements.", "°C": [200, 300, 400], "forward": {"rev-vdW-DF2_zero_point_change_to_the_top_eV": 0.01, "rev-vdW-DF2_prefactor_over_the_top_at_300_°C_per_s": "2.7e+12", "log10_rate_constant_per_s": {"rev-vdW-DF2": [-1.2, 1.2, 2.9], "r²SCAN+rVV10": [-1.6, 0.9, 2.6], "optB88-vdW": [-1.3, 1.1, 2.8], "RPBE": [-5.0, -2.0, 0.2], "range": [3.8, 3.2, 2.7], "range_without_RPBE": [0.4, 0.3, 0.3]}}, "backward": {"rev-vdW-DF2_zero_point_change_to_the_top_eV": 0.02, "rev-vdW-DF2_prefactor_over_the_top_at_300_°C_per_s": "1.7e+13", "log10_rate_constant_per_s": {"rev-vdW-DF2": [-0.9, 1.6, 3.4], "r²SCAN+rVV10": [-3.2, -0.3, 1.8], "optB88-vdW": [0.5, 2.8, 4.4], "RPBE": [-0.3, 2.1, 3.8], "range": [3.7, 3.1, 2.6], "range_without_RPBE": [3.7, 3.1, 2.6]}}, "from_the_gas": {"about": "Of an ideal gas that is trapped at every collision, and then either leaves or takes this step, on 15 sites a nm². It assumes a free way to where the path begins, which may be a ready hole in the layer, so the real chance may be orders of magnitude lower.", "collisions_per_site_and_s_at_10_Pa": [12000.0, 11000.0, 10000.0], "log10_chance_per_collision_if_the_way_in_is_free": {"rev-vdW-DF2": [-0.9, -1.4, -1.8], "r²SCAN+rVV10": [-0.1, -0.4, -0.7], "optB88-vdW": [-1.4, -1.8, -2.1], "RPBE": [-13.0, -11.5, -10.3], "range": [12.9, 11.1, 9.6], "range_without_RPBE": [1.3, 1.4, 1.4]}}}, "in_rev-vdW-DF2": {"apart": {"SiH3CH3*": "Si to 2 Ni; H to 1 Ni (×2)", "CH3*": "C to 1 Ni and 1 Si; H to 1 Ni", "SiH3*": "Si to 3 Ni and 1 Si; H to 1 Ni (×2)"}, "along_the_path": {"before": {"eV_against_the_top_on_the_structures_mesh": -0.26, "parting_C1–Si5_Å": 2.33, "bonded": "C to 1 Ni; Si to 2 Ni; H to 1 Ni"}, "top": {"eV_against_the_top_on_the_structures_mesh": 0.0, "parting_C1–Si5_Å": 2.65, "bonded": "C to 1 Ni; Si to 2 Ni; H to 1 Ni"}, "after": {"eV_against_the_top_on_the_structures_mesh": -0.38, "parting_C1–Si5_Å": 3.12, "bonded": "C to 2 Ni; Si to 2 Ni; H to 1 Ni"}}, "at_the_top": {"bonds_to_the_slab_Å": {"C1–Ni(s)": [2.0], "Si5–Ni(s)": [2.33, 2.33], "H8–Ni(s)": [1.53]}, "own_bonds_Å": {"C1–H2": 1.1, "C1–H3": 1.09, "C1–H4": 1.1, "Si5–H6": 1.5, "Si5–H7": 1.49, "Si5–H8": 1.75}, "bader_charge_e": 0.06, "bader_charges_e": {"C1": -0.23, "H2": 0.02, "H3": 0.0, "H4": 0.02, "Si5": 1.91, "H6": -0.65, "H7": -0.61, "H8": -0.39}, "work_function_eV": {"the_layer_alone": 5.45, "with_it": 5.39}, "wavenumbers_cm-1": "103i 98 156 200 237 261 368 441 520 653 674 709 793 935 1038 1153 1389 1403 1777 2083 2123 2950 3037 3088", "to_the_nearest_spectators_Å": ["H8–F(l) 2.51", "H3–P(l) 2.66", "Si5–F(l) 3.59"], "structure_Å": "C1 0.00 0.00 1.95; H2 0.99 0.07 2.41; H3 -0.36 1.01 1.78; H4 -0.69 -0.52 2.64; Si5 0.73 -2.51 1.47; H6 -0.31 -3.57 1.70; H7 1.18 -2.09 2.83; H8 2.18 -3.48 1.43; Ni(s) 0.00 -0.77 0.10; Ni(s) 2.37 -3.15 -0.05; F(l) 3.05 -5.66 2.32; P(l) -2.60 2.45 2.03; F(l) 4.06 -2.14 2.77"}}, "notes": ["On the clean face, the C–Si distance is already 2.64 Å in the minimum before the saddle, which is past what counts as a bond. "], "doubts": ["Some of these results are doubtful; see the notes after them."], "notes_on_the_results": {"doubts": ["On PET-MAD 11 of 56 starts of SiH3CH3* broke up, so it may split where it reaches the slab, as most of those starts put it in a ready hole in the layer. Its state is only the lowest that stayed whole.", "On PET-MAD 7 of 40 starts of SiH3CH3* on the clean face broke up, so it may split as it lands. Its state is only the lowest that stayed whole."]}, "run_times": ["a search for a fragment's layers with the learned potential PET-MAD (120 atoms): 4,139 s on 16 vCPUs (AMD EPYC).", "anneals by molecular dynamics, and relaxations with a learned potential, and not DFT (84 atoms): 119 s on one shared H100.", "relaxations with a learned potential, and not DFT (84 atoms): 1 s on one shared H100.", "rev-vdW-DF2 relaxation of a slab in our DFT code, 5 runs (84 atoms): 105 to 198 s each on 16 vCPUs (AMD EPYC, Intel Xeon).", "rev-vdW-DF2 single point on a slab in our DFT code, with a search for lower electronic states, 3 runs (84 to 92 atoms): 38 to 391 s each on 16 vCPUs (AMD EPYC, Intel Xeon).", "a search for a fragment's poses with the learned potential PET-MAD (80 atoms): 400 s on 16 vCPUs (AMD EPYC).", "a search for a step's saddles with the learned potential PET-MAD, 2 runs (80 to 92 atoms): 3,105 to 3,986 s each on 16 vCPUs (AMD EPYC, Intel Xeon).", "a search for a fragment's poses among spectators with the learned potential PET-MAD (92 atoms): 1,322 s on 16 vCPUs (Intel Xeon).", "rev-vdW-DF2 search for a saddle and its ends in our DFT code, with the learned potential PET-MAD choosing the steps (92 atoms): 593 s on 16 vCPUs (Intel Xeon).", "r²SCAN+rVV10 single point on a slab in our DFT code, with a search for lower electronic states, 2 runs (84 to 92 atoms): 178 to 250 s each on 16 vCPUs (AMD EPYC).", "optB88-vdW single point on a slab in our DFT code, with a search for lower electronic states, 2 runs (84 to 92 atoms): 66 to 108 s each on 16 vCPUs (AMD EPYC).", "RPBE single point on a slab in our DFT code, with a search for lower electronic states, 2 runs (84 to 92 atoms): 38 to 46 s each on 16 vCPUs (AMD EPYC).", "rev-vdW-DF2 force constants of an adsorbate by finite differences in our DFT code, 2 runs (92 atoms): 235 to 485 s each on 16 vCPUs (AMD EPYC, Intel Xeon)."]}